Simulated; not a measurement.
{"formula": "CuGeAs2", "space_group": "I-42d", "property": "plasma frequency and Fermi velocity", "method": {"name": "r²SCAN", "program": "The DFT code and BoltzTraP2 26.3.1", "known_error": "In our tests on 28 metals, its plasma frequencies missed the measured ones by 13% in the median and were mostly too high, most of all in the magnets Fe and FeSn, at 1.7 and 2.6 times the measured."}, "notes": ["BoltzTraP2 interpolated the bands from 114 irreducible k-points. The sums over the Fermi surface are at 300 K, without spin–orbit coupling. The plasma frequency is Drude's, unscreened. All electrons are taken to have one mean free path λ, which isn't calculated. Correlations that make electrons heavier are left out."], "values": {"plasma_frequency_eV": 4.14, "rms_fermi_velocity_1e5_m_per_s": 5.12, "resistivity_times_mean_free_path_1e-16_ohm_m2": 16.8, "lowest_plasma_frequency_eV": 4.05, "highest_plasma_frequency_eV": 4.33, "resistivity_times_mean_free_path_along_best_axis_1e-16_ohm_m2": 15.7, "resistivity_times_mean_free_path_along_worst_axis_1e-16_ohm_m2": 17.3}, "structure": {"cell": {"a": 5.577, "c": 10.932}, "sites": [["Cu", "4a", 0, 0, 0], ["Ge", "4b", 0, 0, 0.5], ["As", "8d", 0.234, 0.25, 0.125]], "relaxed_in": "r²SCAN", "starting_structure": "a calculated one from the Alexandria database"}, "ground_state": {"method": "r²SCAN", "program": "dft", "energy_above_hull_meV_per_atom": 33, "magnetic_order": "none"}, "notes_on_the_results": {"notes": ["The plasma frequency is 4.05 eV in the ab plane and 4.33 along c, with a root mean square of 4.14. On their own k-mesh, these sums have 0.53 states per eV and atom at the Fermi level.", "The resistivity times λ is 17.3 × 10⁻¹⁶ Ω m² in the ab plane and 15.7 along c, with a harmonic mean of 16.8."]}, "run_times": {"this_property": ["r²SCAN single point with band energies, 2 runs (8 atoms, 245 k-points): 21 s (bands at 50 k-points) and 27 s (bands at 114 k-points) on 4 vCPUs (AMD EPYC).", "r²SCAN single point with band energies (8 atoms, 245 k-points, bands at 320 k-points): 19 s on 16 vCPUs (AMD EPYC).", "BoltzTraP2, band interpolation and Boltzmann transport, 2 runs (8 atoms, 4 bands): 4 s (50 irreducible k-points) and 5 s (114 irreducible k-points) on 4 vCPUs (AMD EPYC).", "Together these used 8.9 vCPU-minutes."]}}